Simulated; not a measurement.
{"formula": "Hf3NiCu2", "space_group": "Cmmm", "property": "Bader charges", "method": {"name": "r²SCAN, with Bader's analysis of the density", "program": "our DFT code", "known_error": "In our tests on over 100 crystals, our DFT code's and VASP's mean charges of an element differed by 0.01 e in the median, and by about 0.3 e at most, in perchlorates, where our DFT code's match a calculation with all the electrons."}, "notes": ["Sites are numbered by element in the order of the structure's list, and are given only where an element's atoms differ by 0.05 e or more.", "A Bader charge is not an oxidation state: in a salt it's usually smaller, and in an alloy it also counts how the atoms share the space.", "Our own script averages the atoms' charges, and gives any maximum of the density on a bond between two like atoms of a non-metal or metalloid to those atoms.", "Electrons between the atoms, as in an electride, count as an atom's unless the density has a maximum there.", "The values leave out spin–orbit coupling."], "caution": "The crystal's structure or ground state is in some doubt; see the notes after the results.", "values": {"mean_charges_e": {"Hf": 1.33, "Ni": -1.56, "Cu": -1.21}, "charges_of_unlike_sites_e": {"Hf1": 1.29, "Hf2": 1.34}, "mean_basin_volumes_Å3": {"Hf": 14.9, "Ni": 18.4, "Cu": 17.5}}, "structure": {"cell": {"a": 4.544, "b": 13.638, "c": 3.17}, "sites": [["Hf", "2a", 0, 0, 0], ["Hf", "4i", 0, 0.3387, 0], ["Ni", "2c", 0.5, 0, 0.5], ["Cu", "4j", 0, 0.1756, 0.5]], "relaxed_in": "r²SCAN", "starting_structure": "a calculated one from the Alexandria database"}, "ground_state": {"method": "r²SCAN", "program": "our DFT code", "energy_above_hull_meV_per_atom": 98, "magnetic_order": "ferromagnetic", "kind_of_order_is_decided_in_this_method": false}, "notes_on_the_results": {"notes": ["The remaining notes are on the crystal's structure and ground state.", "The magnetic order is undecided, since the lowest states are too close to rank with confidence. DFT often gives a metal weak moments that the real one lacks, so this one's may not be real."]}, "run_times": {"this_property": ["Our DFT code, r²SCAN single point with Bader charges (6 atoms, 864 k-points, spin-polarised): 5.7 min on 4 vCPUs (Intel Xeon)."]}}